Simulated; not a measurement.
{"formula": "Tl2LaYSe4", "space_group": "P2/m", "property": "band gap", "method": {"name": "HSE06, without phonons or spin–orbit coupling, but for the values that name the coupling", "program": "dft", "known_error": "In our tests on 150 semiconductors to which it gave 1 to 4 eV, HSE06 missed the measured gap by 0.3 eV on average, and was up to about 1 eV too narrow in ionic ones."}, "notes": ["The change that spin–orbit coupling makes to the gap is from HSE06 made self-consistent with it.", "Coordinates of k are in the reciprocal axes of the conventional cell."], "structure": {"cell": {"a": 7.391, "b": 4.261, "c": 8.036, "beta": 107.77}, "sites": [["Tl", "1a", 0, 0, 0], ["Tl", "1e", 0.5, 0.5, 0], ["La", "1f", 0, 0.5, 0.5], ["Y", "1g", 0.5, 0, 0.5], ["Se", "2m", 0.249, 0, 0.7128], ["Se", "2n", 0.2745, 0.5, 0.2918]], "relaxed_in": "r²SCAN+rVV10", "starting_structure": "a calculated one from the Alexandria database"}, "values": {"band_gap_eV": 1.8, "gap_type": "indirect", "valence_top_at": "zone-boundary point k = (0, 0, 0.5)", "conduction_bottom_at": "zone-boundary point k = (0.5, 0.5, −0.5)", "least_direct_gap_eV": 2.0, "least_direct_gap_at": "zone-boundary point k = (0, 0, 0.5)", "band_gap_with_spin_orbit_eV": 1.76, "least_direct_gap_with_spin_orbit_eV": 1.96}, "ground_state": {"method": "r²SCAN+rVV10", "program": "dft", "energy_above_hull_meV_per_atom": 9, "band_gap_eV": 1.53, "band_gap_with_spin_orbit_eV": 1.51, "magnetic_order": "none"}, "run_times": {"this_property": ["HSE06 single point with band energies, 2 runs (8 atoms): 11 s (16 k-points, bands at 2 k-points) and 22 s (48 k-points, bands at 4 k-points) on 16 vCPUs (AMD EPYC).", "HSE06+SOC single point with band energies (8 atoms, 16 k-points, bands at 2 k-points): 59 s on 16 vCPUs (AMD EPYC).", "Together these used 25 vCPU-minutes."]}}